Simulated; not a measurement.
{"formula": "ScMgAu4", "space_group": "C2/m", "property": "plasma frequency and Fermi velocity", "method": {"name": "r²SCAN", "program": "The DFT code and BoltzTraP2 26.3.1", "known_error": "In our tests on 28 metals, its plasma frequencies missed the measured ones by 13% in the median and were mostly too high, most of all in the magnets Fe and FeSn, at 1.7 and 2.6 times the measured."}, "notes": ["BoltzTraP2 interpolated the bands from 516 irreducible k-points. The sums over the Fermi surface are at 300 K, without spin–orbit coupling. The plasma frequency is Drude's, unscreened. All electrons are taken to have one mean free path λ, which isn't calculated. Correlations that make electrons heavier are left out."], "values": {"plasma_frequency_eV": 5.55, "rms_fermi_velocity_1e5_m_per_s": 7.25, "resistivity_times_mean_free_path_1e-16_ohm_m2": 12.1, "lowest_plasma_frequency_eV": 5.23, "highest_plasma_frequency_eV": 5.88, "resistivity_times_mean_free_path_along_best_axis_1e-16_ohm_m2": 10.7, "resistivity_times_mean_free_path_along_worst_axis_1e-16_ohm_m2": 14.1}, "structure": {"cell": {"a": 9.413, "b": 3.551, "c": 6.937, "beta": 111.18}, "sites": [["Sc", "2a", 0, 0, 0], ["Mg", "2c", 0, 0, 0.5], ["Au", "4i", 0.3367, 0, 0.1709], ["Au", "4i", 0.3389, 0, 0.6673]], "relaxed_in": "r²SCAN", "starting_structure": "a calculated one from the Alexandria database"}, "ground_state": {"method": "r²SCAN", "program": "dft", "energy_above_hull_meV_per_atom": 13, "magnetic_order": "none"}, "notes_on_the_results": {"notes": ["The plasma frequency is 5.88 eV at 14° from [10−1], 5.54 at 5° from [101] and 5.23 along b, with a root mean square of 5.55. On their own k-mesh, these sums have 0.41 states per eV and atom at the Fermi level.", "The resistivity times λ is 10.7 × 10⁻¹⁶ Ω m² at 19° from a, 11.9 at 19° from the normal to the ab plane and 14.1 along b, with a harmonic mean of 12.1."]}, "run_times": {"this_property": ["r²SCAN single point with band energies, 3 runs (6 atoms, 480 k-points): from 10 s (bands at 516 k-points) to 14 s (bands at 320 k-points) on 16 vCPUs, summing to 36 s.", "BoltzTraP2, band interpolation and Boltzmann transport, 2 runs (6 atoms, 4 bands): 7 s (209 irreducible k-points) and 7 s (516 irreducible k-points) on 4 vCPUs (AMD EPYC).", "Together these used 11 vCPU-minutes."]}}